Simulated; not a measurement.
{"material": "amorphous SiO₂/largely crystalline HfO₂ with an oxide layer of 75% Ta and 25% Ba", "family": "dipole layers between amorphous silica and largely crystalline hafnia", "design": {"dopant": "Ta", "codopant": "Ba", "share": 25}, "added_cations_1e14_per_cm2": {"Ba": 1.81, "Ta": 5.44}, "method": "Learned potentials made this structure. NEP89 quenched the two films, and PET-MAD relaxed them, and then, with every mass set to 25 u, melted the middle of the stack at 5000 K, held it at 3200 K for 4.5 ps, cooled it to 1400 K in 9 ps and then to 100 K, and relaxed it. r²SCAN at 500 eV (PAW, Γ point, dipole correction) then relaxed it for up to 12 steps, towards 0.12 eV/Å. Atoms tagged 0 stayed where the potentials put them, and those tagged 2 moved as one body. The undoped stacks' and crystalline oxides' values were calculated beforehand in the DFT code, with the same PAW files. A threshold shift is the vacuum step of a blank, which is the same stack with a layer of HfO₂, less this stack's.", "check_against_measurements": "This method missed its check: for six elements, differences between mean shifts were 0.32 V off, where 0.25 was allowed and predicting no change gives 0.44. That supports a large change's direction, and not its size. The other quantities are unchecked. No measured shift was compared for Ba.", "limits": "There is no silicon channel, gate metal or fixed charge, and the layer was put at the interface by hand. The potentials have no explicit long-range electrostatics. PET-MAD's energies favour large dipoles more than r²SCAN's do, so it probably exaggerates differences between layers. The slab's free faces can set its gap. The melt's height is fixed by an assumed volume for each oxide, which the added thickness mostly repeats.", "note": "This is one small glass. Its step scatters from glass to glass by 0.6 to 1.2 V, depending on the layer, so only the mean of many is a prediction. A state's shares are as the DFT code divides it among the atoms, and another division would give other shares.", "zero_of_the_shifts": "The blank only adds HfO₂ to HfO₂, which should shift nothing, yet its vacuum step lies 0.26 ± 0.05 V from that of the stack with no layer, for an unknown cause. So the zero of these shifts is unsure by about that much, and those from the blank were mostly more negative than the measured ones.", "threshold_shift_of_all_cells_V": {"mean": -0.51, "standard_error": 0.082, "cells": 127, "mean_from_the_stack_with_no_layer": -0.246}, "r2SCAN": {"vacuum_step_hafnia_less_silica_eV": -1.538, "slab_gap_eV": 3.608, "highest_filled_state_shares": {"O": 0.94, "Si": 0.04, "Hf": 0.0, "Ta": 0.0, "Ba": 0.01}, "lowest_empty_state_shares": {"O": 0.32, "Si": 0.0, "Hf": 0.05, "Ta": 0.62, "Ba": 0.0}, "threshold_shift_V": -0.054, "largest_force_left_eV_per_angstrom": 0.262, "dopants": {"Ba": {"effective_coordination_number": 4.39, "oxygen_bond_angstrom": 2.701, "share_of_its_oxygens_on_Si": 0.4, "share_of_its_oxygens_on_Hf": 0.2}, "Ta": {"effective_coordination_number": 4.65, "oxygen_bond_angstrom": 1.936, "share_of_its_oxygens_on_Si": 0.04, "share_of_its_oxygens_on_Hf": 0.57}}, "Si_O_Si_bridges": 47, "oxygens_on_one_Si": 2, "O_O_bonds": 0}, "structure_from_the_learned_potentials": {"cell_angstrom": [10.5, 10.5, 30.0], "elements": "O O O Si O O Si O O Si Si Si O O Si Si O Si O Si O Si Si Si O O Si O Si O O O Si Si O O Si O O Si O O Si O O O O O O O O O O Si O Si Si O O Si O O O O O O O O Si O O O O O O O Hf Hf Hf Hf Hf Hf O Hf O Hf O O O O Hf O Hf O O O Hf O O Hf O O O O O O Hf Hf O O O O Hf Hf O O O O O O O O O O Hf O O O O O Hf Hf Hf Hf O Hf O Hf O O O O O Hf O O O O O O Ta Ta O O Ba Ta Ba O O O Ta Ta O O O O O O Ta", "tags": "1001000010000011101111011111001000101000010000101111001100011000011101012112222121111112122211222211221111112121212121112122212122112222121212211111111111111111111111111", "positions_angstrom": [[1.023, 10.333, 12.875], [1.394, 6.51, 7.552], [8.62, 4.161, 5.295], [0.5, 6.601, 11.209], [8.257, 10.079, 8.834], [5.277, 7.773, 5.766], [3.845, 8.242, 6.334], [9.301, 0.424, 6.733], [5.358, 8.044, 10.426], [4.896, 7.31, 9.045], [1.675, 0.043, 8.92], [8.517, 4.153, 8.423], [9.757, 8.275, 7.466], [2.667, 0.768, 7.883], [8.41, 10.335, 10.429], [7.059, 2.498, 11.181], [5.719, 2.257, 12.072], [6.628, 7.547, 6.62], [4.138, 5.958, 9.67], [1.701, 0.97, 11.851], [4.088, 2.002, 10.026], [7.37, 9.436, 12.968], [4.367, 3.67, 6.337], [5.815, 7.261, 11.803], [7.347, 9.509, 11.315], [9.775, 5.616, 11.782], [8.261, 5.216, 11.272], [0.538, 7.854, 12.215], [2.022, 5.938, 6.169], [6.277, 7.185, 8.187], [8.156, 1.345, 10.98], [3.202, 4.806, 6.203], [3.911, 0.792, 6.873], [8.727, 9.536, 7.384], [6.495, 2.78, 9.665], [3.847, 7.892, 7.938], [10.346, 9.31, 12.385], [3.892, 2.138, 5.914], [4.679, 3.568, 7.927], [0.535, 7.675, 8.272], [0.061, 2.708, 6.463], [7.872, 3.752, 11.869], [7.195, 4.681, 5.965], [7.486, 8.92, 6.552], [1.434, 8.998, 8.516], [0.747, 5.16, 5.452], [6.728, 0.061, 13.837], [3.81, 9.864, 6.092], [0.099, 7.049, 9.712], [9.879, 9.835, 10.902], [6.277, 8.148, 13.083], [6.553, 7.188, 20.963], [7.202, 4.192, 7.503], [10.064, 4.243, 6.114], [7.102, 6.276, 11.592], [3.552, 5.552, 11.161], [5.148, 2.332, 8.855], [7.341, 6.294, 5.904], [0.371, 0.977, 8.719], [4.167, 2.437, 11.588], [2.073, 0.148, 10.475], [2.702, 7.331, 5.58], [9.688, 4.899, 7.566], [8.979, 2.593, 8.539], [5.714, 4.137, 5.487], [1.951, 5.873, 11.255], [3.732, 4.004, 11.602], [8.326, 5.058, 9.697], [9.943, 1.676, 7.588], [4.474, 6.416, 12.21], [5.21, 1.019, 7.868], [0.826, 2.268, 11.813], [9.985, 0.86, 24.705], [8.989, 9.166, 13.288], [3.072, 1.743, 20.724], [1.236, 3.253, 22.689], [2.988, 4.67, 23.171], [1.236, 2.008, 24.277], [8.242, 7.252, 24.28], [10.219, 5.614, 19.094], [6.488, 4.671, 23.17], [8.285, 3.211, 20.519], [1.579, 6.565, 19.995], [8.123, 8.487, 20.559], [10.182, 7.302, 17.82], [2.985, 0.273, 19.068], [9.691, 7.188, 20.511], [8.247, 8.502, 22.698], [2.013, 5.22, 14.59], [1.238, 5.781, 22.89], [9.989, 9.916, 23.183], [1.239, 8.502, 22.697], [1.334, 2.97, 20.55], [9.909, 9.738, 21.06], [9.992, 8.549, 24.66], [2.987, 8.55, 24.653], [8.237, 2.005, 24.275], [2.986, 3.303, 24.646], [8.278, 9.959, 19.029], [6.366, 5.815, 19.514], [9.986, 3.301, 24.651], [4.737, 0.532, 22.887], [9.923, 9.52, 16.731], [7.56, 7.533, 15.869], [8.641, 2.053, 18.607], [2.96, 9.386, 20.82], [4.915, 8.554, 20.584], [3.023, 5.483, 19.02], [4.739, 5.785, 22.882], [3.064, 4.348, 20.972], [6.485, 3.302, 24.641], [7.55, 7.584, 18.698], [2.985, 9.919, 23.18], [6.466, 0.864, 18.508], [2.992, 6.108, 24.699], [3.319, 4.758, 17.038], [8.239, 0.528, 22.891], [10.046, 4.417, 20.956], [0.953, 9.447, 19.056], [4.833, 4.273, 19.023], [2.987, 0.862, 24.702], [4.457, 6.863, 19.578], [1.235, 0.53, 22.892], [4.735, 3.258, 22.687], [6.487, 9.919, 23.179], [6.457, 4.377, 21.061], [6.489, 6.108, 24.698], [4.468, 1.777, 18.548], [8.243, 3.253, 22.689], [8.24, 5.781, 22.887], [10.009, 0.572, 19.371], [4.726, 2.931, 20.544], [4.736, 2.008, 24.271], [4.74, 7.254, 24.277], [9.988, 6.106, 24.703], [9.989, 4.668, 23.175], [9.962, 1.912, 20.824], [1.239, 7.253, 24.282], [6.542, 2.554, 17.22], [6.49, 8.55, 24.651], [6.522, 9.72, 21.118], [4.738, 8.507, 22.695], [6.485, 0.862, 24.7], [0.95, 8.257, 20.669], [4.948, 9.905, 19.062], [9.922, 4.479, 17.405], [6.905, 10.008, 16.953], [1.344, 4.266, 19.03], [6.036, 5.868, 17.475], [7.84, 4.714, 15.674], [8.555, 3.337, 16.909], [6.367, 5.928, 15.742], [2.29, 6.922, 17.597], [6.57, 1.936, 20.278], [4.57, 10.161, 14.902], [2.849, 6.282, 15.745], [0.124, 3.585, 13.745], [1.755, 7.918, 15.41], [9.365, 2.33, 15.717], [3.878, 1.983, 15.922], [4.675, 3.258, 16.853], [8.216, 8.678, 17.221], [2.559, 9.84, 17.266], [5.332, 4.271, 15.399], [4.609, 6.84, 15.25], [3.225, 1.414, 12.447], [1.273, 1.508, 18.986], [8.162, 4.793, 19.2], [1.106, 8.542, 17.092]]}, "structure_after_r2SCAN": {"cell_angstrom": [10.5, 10.5, 30.0], "elements": "O O O Si O O Si O O Si Si Si O O Si Si O Si O Si O Si Si Si O O Si O Si O O O Si Si O O Si O O Si O O Si O O O O O O O O O O Si O Si Si O O Si O O O O O O O O Si O O O O O O O Hf Hf Hf Hf Hf Hf O Hf O Hf O O O O Hf O Hf O O O Hf O O Hf O O O O O O Hf Hf O O O O Hf Hf O O O O O O O O O O Hf O O O O O Hf Hf Hf Hf O Hf O Hf O O O O O Hf O O O O O O Ta Ta O O Ba Ta Ba O O O Ta Ta O O O O O O Ta", "tags": "1001000010000011101111011111001000101000010000101111001100011000011101012112222121111112122211222211221111112121212121112122212122112222121212211111111111111111111111111", "positions_angstrom": [[0.98, 10.474, 12.826], [1.394, 6.51, 7.552], [8.62, 4.161, 5.295], [0.478, 6.656, 11.216], [8.257, 10.079, 8.834], [5.277, 7.773, 5.766], [3.845, 8.242, 6.334], [9.301, 0.424, 6.733], [5.357, 8.05, 10.428], [4.896, 7.31, 9.045], [1.675, 0.043, 8.92], [8.517, 4.153, 8.423], [9.757, 8.275, 7.466], [2.667, 0.768, 7.883], [8.378, 10.269, 10.43], [7.027, 2.483, 11.201], [5.659, 2.352, 12.088], [6.628, 7.547, 6.62], [4.14, 5.963, 9.662], [1.667, 1.062, 11.785], [4.06, 2.05, 10.013], [7.394, 9.393, 12.943], [4.367, 3.67, 6.337], [5.857, 7.215, 11.756], [7.424, 9.278, 11.289], [9.789, 5.642, 11.806], [8.301, 5.167, 11.288], [0.524, 7.937, 12.183], [2.022, 5.938, 6.169], [6.277, 7.185, 8.187], [8.0, 1.227, 11.024], [3.202, 4.806, 6.203], [3.911, 0.792, 6.873], [8.727, 9.536, 7.384], [6.486, 2.766, 9.674], [3.847, 7.892, 7.938], [10.351, 9.396, 12.37], [3.892, 2.138, 5.914], [4.679, 3.568, 7.927], [0.535, 7.675, 8.272], [0.061, 2.708, 6.463], [7.89, 3.706, 11.852], [7.195, 4.681, 5.965], [7.486, 8.92, 6.552], [1.434, 8.998, 8.516], [0.747, 5.16, 5.452], [6.592, 0.08, 13.552], [3.81, 9.864, 6.092], [0.078, 7.068, 9.709], [9.883, 9.892, 10.882], [6.41, 7.974, 13.133], [6.272, 8.32, 20.517], [7.202, 4.192, 7.503], [10.064, 4.243, 6.114], [7.094, 6.206, 11.511], [3.529, 5.604, 11.152], [5.148, 2.332, 8.855], [7.341, 6.294, 5.904], [0.371, 0.977, 8.719], [4.126, 2.511, 11.558], [2.091, 0.172, 10.468], [2.702, 7.331, 5.58], [9.688, 4.899, 7.566], [8.979, 2.593, 8.539], [5.714, 4.137, 5.487], [1.943, 5.951, 11.239], [3.643, 4.055, 11.611], [8.381, 5.033, 9.711], [9.943, 1.676, 7.588], [4.496, 6.428, 12.187], [5.21, 1.019, 7.868], [0.871, 2.404, 11.71], [9.72, 2.008, 24.265], [9.013, 9.276, 13.308], [2.816, 2.878, 20.279], [0.97, 4.402, 22.249], [2.723, 5.819, 22.731], [0.97, 3.156, 23.837], [7.976, 8.401, 23.84], [9.944, 6.75, 18.678], [6.222, 5.82, 22.73], [8.006, 4.349, 20.083], [1.305, 7.69, 19.596], [7.85, 9.613, 20.129], [9.81, 8.495, 17.413], [2.726, 1.398, 18.636], [9.425, 8.331, 20.083], [7.982, 9.65, 22.258], [1.8, 6.184, 14.217], [0.972, 6.929, 22.45], [9.723, 11.065, 22.743], [0.974, 9.651, 22.257], [1.066, 4.1, 20.118], [9.658, 10.883, 20.632], [9.726, 9.697, 24.22], [2.722, 9.699, 24.213], [7.972, 3.154, 23.835], [2.72, 4.452, 24.206], [8.058, 11.07, 18.598], [6.091, 6.95, 19.03], [9.721, 4.45, 24.211], [4.471, 1.681, 22.446], [9.696, 10.662, 16.253], [7.329, 8.599, 15.535], [8.372, 3.191, 18.18], [2.696, 10.53, 20.376], [4.652, 9.675, 20.143], [2.748, 6.601, 18.62], [4.474, 6.933, 22.442], [2.798, 5.485, 20.532], [6.219, 4.45, 24.201], [7.256, 8.714, 18.288], [2.72, 11.067, 22.739], [6.212, 1.973, 18.075], [2.727, 7.256, 24.259], [3.033, 5.839, 16.659], [7.974, 1.677, 22.451], [9.778, 5.562, 20.521], [0.684, 10.563, 18.615], [4.575, 5.384, 18.58], [2.721, 2.011, 24.262], [4.179, 7.993, 19.125], [0.969, 1.679, 22.452], [4.469, 4.407, 22.247], [6.221, 11.068, 22.739], [6.18, 5.512, 20.62], [6.223, 7.257, 24.258], [4.212, 2.884, 18.099], [7.977, 4.402, 22.249], [7.974, 6.93, 22.447], [9.748, 1.707, 18.948], [4.48, 4.064, 20.112], [4.47, 3.157, 23.831], [4.475, 8.403, 23.837], [9.722, 7.255, 24.263], [9.723, 5.816, 22.735], [9.696, 3.058, 20.39], [0.973, 8.402, 23.841], [6.279, 3.647, 16.763], [6.224, 9.699, 24.211], [6.254, 10.862, 20.666], [4.473, 9.655, 22.255], [6.219, 2.01, 24.259], [0.683, 9.394, 20.238], [4.68, 11.013, 18.61], [9.638, 5.634, 16.964], [6.66, 11.124, 16.558], [1.055, 5.384, 18.602], [5.811, 6.954, 16.999], [7.531, 5.761, 15.209], [8.305, 4.459, 16.453], [6.103, 7.01, 15.222], [1.92, 7.978, 17.194], [6.308, 3.068, 19.841], [4.494, 10.994, 14.786], [2.535, 7.334, 15.356], [0.783, 3.807, 13.798], [1.416, 8.931, 15.006], [9.172, 3.404, 15.339], [3.528, 3.126, 15.476], [4.406, 4.366, 16.41], [8.004, 9.763, 16.821], [2.298, 10.932, 16.825], [5.025, 5.371, 14.948], [4.27, 7.977, 14.932], [3.192, 1.496, 12.437], [1.015, 2.626, 18.557], [7.9, 5.929, 18.782], [0.816, 9.66, 16.66]]}, "run_times": ["melt and quench of 2 cells with the learned potential PET-MAD, 64 runs (169 atoms): 2,035 to 5,130 s each on 4 vCPUs (AMD EPYC, Intel Xeon).", "r²SCAN relaxation, 128 runs (169 atoms): 124 to 1,449 s each on 16 vCPUs (AMD EPYC, Intel Xeon).", "HSE06 single point, 4 runs (169 atoms): 440 to 736 s each on 16 vCPUs (AMD EPYC, Intel Xeon)."]}